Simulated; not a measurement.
{"formula": "TlBiHgCl6", "space_group": "P-31c", "property": "relaxed structure and formation energy", "method": {"name": "r²SCAN+rVV10", "program": "dft"}, "notes": ["A learned potential took the relaxation's first steps, and DFT finished it. No distortion of lower symmetry was looked for, except any that an order of spins or orbitals brings, so the crystal may be unstable against one.", "The values with spin–orbit coupling rest on a further run, with no atom moved. All the others leave it out. In our tests on four compounds of Pb, formation energies lay 0.12 eV per atom below measured enthalpies on average without the coupling, and 0.03 below with it.", "The hull is built from a list of measured and predicted phases of these elements, in the same method. Most of those were relaxed by a learned potential and then loosely by DFT, which in a few left the potential's cell as it was.", "Without spin–orbit coupling, which lowers free atoms of Tl, Pb, Bi and Po, the cohesive energy is too high.", "Our list of phases has no other structure of this formula, so none was compared.", "Without spin–orbit coupling, the gap in r²SCAN+rVV10 of a compound of Pb, Bi or Po can be far wider than the real one, as it is in PbTe and Bi₂Te₃.", "With spin–orbit coupling a gap in r²SCAN+rVV10 is usually too narrow, so it needn't be nearer the real one than the gap without."], "values": {"formation_energy_eV_per_atom": -1.078, "energy_above_hull_meV_per_atom": 44, "cohesive_energy_eV_per_atom": 2.58, "band_gap_eV": 2.93, "gap_is_direct": true, "least_direct_gap_eV": 2.93, "density_g_per_cm3": 4.87, "volume_Å3_per_atom": 31.3, "magnetic_order": "none", "formation_energy_with_spin_orbit_eV_per_atom": -1.004, "band_gap_with_spin_orbit_eV": 2.69, "least_direct_gap_with_spin_orbit_eV": 2.69, "dimensions_of_bonding": 3, "is_polar": false, "nearest_neighbours_Å": {"Hg–Cl": 2.68, "Bi–Cl": 2.72, "Tl–Cl": 3.15}, "neighbours": {"Tl": "6 Cl at 3.15 Å [TlCl₆ octahedron]", "Bi": "6 Cl at 2.72 Å [BiCl₆ octahedron, angles 82 to 98°]", "Hg": "6 Cl at 2.68 Å [HgCl₆ octahedron, angles 84 to 98°]", "Cl": "1 Hg at 2.68 Å, 1 Bi at 2.72 Å (Hg–Cl–Bi 97°) and 1 Tl at 3.15 Å"}, "lowest_mixture_of_other_formulas": [{"formula": "Tl2BiCl5", "space_group": "Pnma", "share_of_atoms": 0.444, "formation_energy_eV_per_atom": -1.276, "structure_is_from": "Alexandria"}, {"formula": "HgCl2", "space_group": "Pnma", "share_of_atoms": 0.333, "formation_energy_eV_per_atom": -0.845, "structure_is_from": "the Materials Project"}, {"formula": "BiCl3", "space_group": "Cmc2_1", "share_of_atoms": 0.222, "formation_energy_eV_per_atom": -1.23, "structure_is_from": "our own calculations"}], "energy_above_that_mixture_meV_per_atom": 44}, "structure": {"cell": {"a": 7.003, "c": 13.265}, "sites": [["Tl", "2b", 0, 0, 0], ["Bi", "2c", "1/3", "2/3", 0.25], ["Hg", "2d", "2/3", "1/3", 0.25], ["Cl", "12i", 0.0048, 0.3756, 0.6326]], "relaxed_in": "r²SCAN+rVV10", "before_relaxation": {"source": "a calculated one from the Alexandria database", "space_group": "P-31c", "cell": {"a": 7.112, "c": 13.929}, "sites": [["Tl", "2b", 0, 0, 0], ["Bi", "2c", "1/3", "2/3", 0.25], ["Hg", "2d", "2/3", "1/3", 0.25], ["Cl", "12i", 0.002, 0.3715, 0.6384]]}}, "notes_on_the_results": {"notes": ["Through its 6 Cl, Tl shares corners with 6 Bi and 6 Hg. Through its 6 Cl, Bi shares edges with 3 Hg, and corners with 6 Tl. Through its 6 Cl, Hg shares edges with 3 Bi, and corners with 6 Tl.", "The formation energy is relative to hcp Tl, rhombohedral Bi, solid Hg and Cl₂ molecules.", "No moments survive from a start with parallel spins.", "The band gap is direct, at Γ."], "on_the_method": {"known_error": "On compounds with a large volume per atom in our tests, it missed measured formation enthalpies by 0.06 eV per atom and volumes by 1.7% on average. Its competing phases and elements may have used any of our builds. Put on one zero, their energies agreed within 0.13 meV per atom in nine of ten, but about one magnetic run in fifty ended in another state."}}, "run_times": {"relaxation_and_ground_state": ["The learned potential PET-MAD, first guess at the structure, which DFT may not use (18 atoms): 9 s on 4 vCPUs (AMD EPYC).", "r²SCAN+rVV10 single point (18 atoms, 32 k-points, spin-polarised): 16 s on 16 vCPUs (Intel Xeon).", "r²SCAN+rVV10 single point (18 atoms, 12 k-points): 12 s on 4 vCPUs (Intel Xeon).", "r²SCAN+rVV10 relaxation, 2 runs (18 atoms): 5 s (75 k-points, 2 steps) and 8 s (32 k-points, 8 steps) on 16 vCPUs (AMD EPYC).", "r²SCAN+rVV10 single point with band energies (18 atoms, 32 k-points, bands at 24 k-points): 5 s on 16 vCPUs (AMD EPYC).", "r²SCAN+rVV10 single point with band energies (18 atoms, 32 k-points, bands at 3 k-points): 18 s on 4 vCPUs (Intel Xeon).", "r²SCAN+rVV10+SOC single point with band energies, 2 runs (18 atoms, 12 k-points): 6 s (bands at 8 k-points) and 8 s (with a search for the band edges over many further k-points) on 16 vCPUs (AMD EPYC).", "Together these used 15 vCPU-minutes."]}}